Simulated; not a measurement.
{"formula": "Sr12Al14O33", "space_group": "I-4", "property": "electric field gradients and quadrupole couplings", "method": {"name": "r²SCAN", "program": "dft", "known_error": "In our tests on 74 crystals, 83 quadrupole couplings of various elements lay typically 10% from the measured ones, and within 25% four times in five, though small ones can be far off."}, "notes": ["The gradients are for atoms at rest. Vzz is the tensor's principal value of largest size. A coupling is the size of eQVzz/h, for the isotope's tabulated quadrupole moment Q (Stone, IAEA, INDC(NDS)-0833, 2021). A site's number counts its element's sites in the structure's order.", "The remaining notes are on the crystal's structure and ground state.", "The gap in r²SCAN is typically 20 to 30% too narrow, by our tests."], "caution": "Some of these results are doubtful; see the notes after them.", "values": {"sites": {"Sr1": {"Vzz_1e21_V_per_m2": 4.32, "asymmetry": 0.42, "isotope": "87Sr", "quadrupole_coupling_size_MHz": 31.8, "highest_NQR_line_MHz": 5.23}, "Sr2": {"Vzz_1e21_V_per_m2": -11.7, "asymmetry": 0.76, "isotope": "87Sr", "quadrupole_coupling_size_MHz": 86.3, "highest_NQR_line_MHz": 13.7}, "Sr3": {"Vzz_1e21_V_per_m2": 11.7, "asymmetry": 0.99, "isotope": "87Sr", "quadrupole_coupling_size_MHz": 86.5, "highest_NQR_line_MHz": 13.2}, "Sr4": {"Vzz_1e21_V_per_m2": -10.8, "asymmetry": 0.89, "isotope": "87Sr", "quadrupole_coupling_size_MHz": 79.9, "highest_NQR_line_MHz": 12.4}, "Al1": {"Vzz_1e21_V_per_m2": 0.32, "asymmetry": 0.0, "Vzz_axis": "along c", "isotope": "27Al", "quadrupole_coupling_size_MHz": 1.14, "highest_NQR_line_MHz": 0.343}, "Al2": {"Vzz_1e21_V_per_m2": -1.21, "asymmetry": 0.0, "Vzz_axis": "along c", "isotope": "27Al", "quadrupole_coupling_size_MHz": 4.3, "highest_NQR_line_MHz": 1.29}, "Al3": {"Vzz_1e21_V_per_m2": -1.79, "asymmetry": 0.52, "Vzz_axis": "towards a neighbouring O", "isotope": "27Al", "quadrupole_coupling_size_MHz": 6.35, "highest_NQR_line_MHz": 1.82}, "Al4": {"Vzz_1e21_V_per_m2": -2.39, "asymmetry": 0.15, "Vzz_axis": "towards a neighbouring O", "isotope": "27Al", "quadrupole_coupling_size_MHz": 8.46, "highest_NQR_line_MHz": 2.53}, "Al5": {"Vzz_1e21_V_per_m2": -0.94, "asymmetry": 0.34, "Vzz_axis": "at right angles to c", "isotope": "27Al", "quadrupole_coupling_size_MHz": 3.32, "highest_NQR_line_MHz": 0.976}, "O1": {"Vzz_1e21_V_per_m2": -4.96, "asymmetry": 0.0, "isotope": "17O", "quadrupole_coupling_size_MHz": 3.07, "highest_NQR_line_MHz": 0.922}, "O2": {"Vzz_1e21_V_per_m2": 2.95, "asymmetry": 0.33, "isotope": "17O", "quadrupole_coupling_size_MHz": 1.83, "highest_NQR_line_MHz": 0.536}, "O3": {"Vzz_1e21_V_per_m2": 3.25, "asymmetry": 0.39, "isotope": "17O", "quadrupole_coupling_size_MHz": 2.01, "highest_NQR_line_MHz": 0.586}, "O4": {"Vzz_1e21_V_per_m2": 3.03, "asymmetry": 0.35, "isotope": "17O", "quadrupole_coupling_size_MHz": 1.88, "highest_NQR_line_MHz": 0.55}, "O5": {"Vzz_1e21_V_per_m2": 2.73, "asymmetry": 0.47, "isotope": "17O", "quadrupole_coupling_size_MHz": 1.69, "highest_NQR_line_MHz": 0.488}, "O6": {"Vzz_1e21_V_per_m2": 0.83, "asymmetry": 0.58, "isotope": "17O", "quadrupole_coupling_size_MHz": 0.515, "highest_NQR_line_MHz": 0.146}, "O7": {"Vzz_1e21_V_per_m2": -1.52, "asymmetry": 0.89, "isotope": "17O", "quadrupole_coupling_size_MHz": 0.938, "highest_NQR_line_MHz": 0.252}, "O8": {"Vzz_1e21_V_per_m2": 2.92, "asymmetry": 0.3, "isotope": "17O", "quadrupole_coupling_size_MHz": 1.81, "highest_NQR_line_MHz": 0.534}, "O9": {"Vzz_1e21_V_per_m2": 3.66, "asymmetry": 0.58, "isotope": "17O", "quadrupole_coupling_size_MHz": 2.26, "highest_NQR_line_MHz": 0.642}}}, "structure": {"cell": {"a": 12.345, "c": 12.265}, "sites": [["Sr", "4e", 0, 0, 0.3147], ["Sr", "4f", 0, 0.5, 0.5199], ["Sr", "8g", 0.1054, 0.2427, 0.1176], ["Sr", "8g", 0.1392, 0.7598, 0.6214], ["Al", "2a", 0, 0, 0], ["Al", "2c", 0, 0.5, 0.25], ["Al", "8g", 0.0127, 0.766, 0.8553], ["Al", "8g", 0.0187, 0.7299, 0.3889], ["Al", "8g", 0.1269, 0.2514, 0.6236], ["O", "2b", 0, 0, 0.5], ["O", "8g", 0.0366, 0.2044, 0.7231], ["O", "8g", 0.0415, 0.2977, 0.5182], ["O", "8g", 0.0412, 0.8902, 0.9193], ["O", "8g", 0.0513, 0.598, 0.34], ["O", "8g", 0.0701, 0.3182, 0.9314], ["O", "8g", 0.0631, 0.1957, 0.3035], ["O", "8g", 0.1439, 0.7114, 0.8285], ["O", "8g", 0.1511, 0.7805, 0.4169]], "relaxed_in": "r²SCAN", "starting_structure": "a calculated one from the Materials Project"}, "ground_state": {"method": "r²SCAN", "program": "dft", "energy_above_hull_meV_per_atom": 18, "magnetic_order": "none"}, "notes_on_the_results": {"notes": ["By Löwdin's projections, Al2's p orbital along the axis of Vzz holds 0.43 electrons, and the two across it 0.39 each on average; Al3's p orbital along the axis of Vzz holds 0.44 electrons, and the two across it 0.41 each on average; Al4's p orbital along the axis of Vzz holds 0.44 electrons, and the two across it 0.40 each on average. These counts move charge from anions to cations, so they compare only between sites with like neighbours, and to about 0.03 electron. In our tests an imbalance of under 0.2 electron followed the gradient poorly.", "Where the asymmetry is near 1, Vzz's sign and axis say little."]}, "run_times": {"this_property": ["r²SCAN single point with electric field gradients (59 atoms, 45 k-points): 21 s on 16 vCPUs (AMD EPYC).", "r²SCAN single point (59 atoms, 45 k-points): 32 s on 16 vCPUs (AMD EPYC).", "Together these used 14 vCPU-minutes."]}}